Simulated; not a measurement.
{"formula": "FrNiVF6", "space_group": "Imma", "property": "effective masses", "method": {"name": "r²SCAN+U without spin–orbit coupling or phonons, as the bare bands' conductivity masses, averaged over each edge's carriers at 300 K", "program": "The DFT code and BoltzTraP2 26.3.1"}, "notes": ["A carrier's mass is the harmonic mean over directions.", "The distance to the next band is the least at one k-point, among the states within 0.1 eV of the edge.", "The masses are averaged over magnetic domains.", "The moments are held in their order, which a real crystal may have lost at 300 K. Another order, even of nearly the same energy, can halve or double a heavy mass.", "Values are capped at 50 mₑ. A heavier mass is only rough, and the interpolation's noise can make it far too light.", "These masses can depend strongly on the U, and with the same U two codes differed by a quarter in one of our tests. Real carriers in such a crystal may hop as small polarons, which are left out.", "Coordinates of k are in the reciprocal axes of the conventional cell.", "The remaining notes are on the crystal's structure and ground state.", "Nearly all the compounds of Fr from which the hull is built are copies of like elements' compounds, so a missing competing phase is likelier than usual.", "In our tests on five chlorides and bromides, the gap in r²SCAN with a U was up to 1.5 eV too narrow. We have tested no fluoride, whose gap may be several eV too narrow.", "r²SCAN+U can choose the wrong magnetic order, or give one to a crystal that really has none."], "caution": "Some of these results are doubtful; see the notes after them.", "values": {"electron_mass_mₑ": "over 50", "electron_masses_by_direction_mₑ": {"along c": "over 50", "along b": "over 50", "along a": "over 50"}, "electron_density_of_states_mass_mₑ": 29, "effective_density_of_conduction_states_at_300_K_per_cm3": 3.9e+21, "conduction_bottom_at": "zone-boundary point k = (0, 0, 1)", "distance_to_the_next_conduction_band_of_its_spin_eV": 1.2, "hole_mass_mₑ": 42, "hole_masses_by_direction_mₑ": {"along c": 32, "along b": 46, "along a": "over 50"}, "hole_density_of_states_mass_mₑ": 26, "effective_density_of_valence_states_at_300_K_per_cm3": 3.3e+21, "valence_top_at": "zone-boundary point k = (0, 0.5, 0.5)", "distance_to_the_next_valence_band_of_its_spin_eV": 0.01}, "structure": {"cell": {"a": 7.305, "b": 7.461, "c": 10.383}, "sites": [["Fr", "4e", 0, 0.25, 0.6205], ["Ni", "4c", 0.25, 0.25, 0.25], ["V", "4a", 0, 0, 0], ["F", "4e", 0, 0.25, 0.3214], ["F", "4e", 0, 0.25, 0.9324], ["F", "16j", 0.1873, 0.0545, 0.1229]], "relaxed_in": "r²SCAN+U (U = 2.4 eV on Ni and 1 eV on V)", "starting_structure": "a guess, made by putting other elements into another crystal's structure, with its cell estimated from like compounds, by learned potentials and a fit to DFT's volumes"}, "ground_state": {"method": "r²SCAN+U", "program": "dft", "energy_above_hull_meV_per_atom": 0, "magnetic_order": "antiferromagnetic"}, "notes_on_the_results": {"notes": ["Electrons, whose edge lies at the zone-boundary point k = (0, 0, 1): 160 mₑ along c, 260 along b and 310 along a, with a harmonic mean of 220. Their density-of-states mass, with all bands and valleys, is 28.8 mₑ. At the edge's own wavevector, the next band of its spin lies 1.26 eV higher. Among the states within 0.1 eV of the edge, that vertical distance falls to about 1.20 eV.", "Holes, whose edge lies at the zone-boundary point k = (0, 0.5, 0.5): 32.2 mₑ along c, 45.8 along b and 54 along a, with a harmonic mean of 42.1. Their density-of-states mass, with all bands and valleys, is 25.9 mₑ. At the edge's own wavevector, the next band of its spin lies 0.07 eV lower. Among the states within 0.1 eV of the edge, that vertical distance falls to about 0.01 eV.", "HSE06 puts the valence top at Γ, so the holes' masses may differ from these.", "The gap of these bands, 1.91 eV, is well under HSE06's, 3.71, but HSE06 can overstate the gaps of such compounds, so either may be the nearer."], "on_the_method": {"known_error": "We have no test on magnets or on bands as narrow as its electrons' and holes', whose masses depend strongly on the functional and the U, and whose real carriers often hop as small polarons."}}, "run_times": {"this_property": ["r²SCAN+U single point with band energies, 5 runs (18 atoms, 5×5×5 k-mesh, spin-polarised): from 57 s (bands at 1 k-point) to 6.9 min (bands at 320 k-points) on 16 vCPUs (Intel Xeon), summing to 15 min.", "BoltzTraP2, band interpolation and Boltzmann transport (18 atoms, 6 bands, 365 irreducible k-points): 4 s on 4 vCPUs (AMD EPYC).", "Together these used 4.1 vCPU-hours."]}}